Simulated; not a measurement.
{"formula": "Al(SeH)Se", "space_group": "Pma2", "property": "band gap", "method": {"name": "HSE06, without phonons or spin–orbit coupling, but for the values that name the coupling", "program": "dft", "known_error": "In our tests on 150 semiconductors to which it gave 1 to 4 eV, HSE06 missed the measured gap by 0.3 eV on average, and was up to about 1 eV too narrow in ionic ones."}, "notes": ["HSE06's band edges were sought on its k-mesh, at points where the ground state's bands lie at or near their edges, and where its own levels pointed to a narrower gap. So a place that symmetry doesn't fix is usually taken from those bands, and is only rough.", "In our tests on 16 gaps under 4 eV, HSE06 with the coupling was 0.2 eV narrower than measured on average, and it can be 1 eV narrower in an ionic crystal.", "Coordinates of k are in the reciprocal axes of the conventional cell."], "values": {"band_gap_eV": 3.8, "gap_type": "indirect, but nearly direct", "valence_top_at": "near k = (0.43, 0.5, 0.5)", "conduction_bottom_at": "Γ", "least_direct_gap_eV": 3.83, "least_direct_gap_at": "Γ", "band_gap_with_spin_orbit_eV": 3.73}, "structure": {"cell": {"a": 6.122, "b": 5.003, "c": 5.634}, "sites": [["Al", "2a", 0, 0, 0], ["H", "2c", 0.25, 0.038, 0.4495], ["Se", "2c", 0.25, 0.2535, 0.2613], ["Se", "2c", 0.25, 0.7379, 0.7831]], "relaxed_in": "r²SCAN+rVV10", "starting_structure": "a calculated one from the Alexandria database"}, "ground_state": {"method": "r²SCAN+rVV10", "program": "dft", "energy_above_hull_meV_per_atom": 10, "band_gap_eV": 3.32, "magnetic_order": "none"}, "notes_on_the_results": {"notes": ["The gap with spin–orbit coupling is HSE06's, less the 0.07 eV that the coupling takes from the gap in r²SCAN on this structure."]}, "run_times": {"this_property": ["HSE06 single point with band energies (8 atoms, 36 k-points, bands at 7 k-points): 17 s on 16 vCPUs (Intel Xeon).", "r²SCAN single point, 2 runs (8 atoms): 6 s (54 k-points) and 15 s (240 k-points) on 4 vCPUs (Intel Xeon).", "r²SCAN single point with band energies, 4 runs (8 atoms, 54 k-points): from 7 s (bands at 15 k-points) to 17 s (bands at 93 k-points) on 4 vCPUs (Intel Xeon), summing to 42 s.", "r²SCAN+SOC single point with band energies (8 atoms, 54 k-points, with a search for the band edges over many further k-points): 24 s on 16 vCPUs (Intel Xeon).", "Together these used 15 vCPU-minutes.", "Of these, the runs added for a study of the band edges with spin–orbit coupling (methods run: r²SCAN, r²SCAN+SOC) used 11 vCPU-minutes.", "A calculation may also rest on runs that weren't added for it."]}}